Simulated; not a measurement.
{"formula": "C8H6N2S6", "space_group": "P2_1/c", "property": "Bader charges", "method": {"name": "r²SCAN+rVV10, with Bader's analysis of the density", "program": "our DFT code", "known_error": "In our tests on over 100 crystals, our DFT code's and VASP's mean charges of an element differed by 0.01 e in the median, and by about 0.3 e at most, in perchlorates, where our DFT code's match a calculation with all the electrons."}, "notes": ["Sites are numbered by element in the order of the structure's list, and are given only where an element's atoms differ by 0.05 e or more.", "A Bader charge is not an oxidation state: in a salt it's usually smaller, and in an alloy it also counts how the atoms share the space.", "Our own script averages the atoms' charges, and gives any maximum of the density on a bond between two like atoms of a non-metal or metalloid to those atoms."], "caution": "The crystal's structure or ground state is in some doubt; see the notes after the results.", "values": {"mean_charges_e": {"C": 0.05, "H": 0.08, "N": -1.29, "S": 0.28}, "charges_of_unlike_sites_e": {"C1": 0.11, "C2": -0.14, "C3": 0.29, "C4": -0.07, "S1": 0.23, "S2": 0.39, "S3": 0.24}, "mean_basin_volumes_Å3": {"C": 9.2, "H": 6.2, "N": 10.4, "S": 26.6}}, "structure": {"cell": {"a": 3.989, "b": 9.927, "c": 14.789, "beta": 95.4}, "sites": [["C", "4e", 0.0181, 0.1851, 0.4629], ["C", "4e", 0.0478, 0.0398, 0.4653], ["C", "4e", 0.1404, 0.1183, 0.8698], ["C", "4e", 0.2609, 0.1455, 0.3285], ["H", "4e", 0.1175, 0.5804, 0.6367], ["H", "4e", 0.2571, 0.1002, 0.8075], ["H", "4e", 0.2801, 0.0682, 0.9272], ["N", "4e", 0.1402, 0.2375, 0.3864], ["S", "4e", 0.1388, 0.7218, 0.4587], ["S", "4e", 0.2195, 0.5194, 0.8691], ["S", "4e", 0.4268, 0.1767, 0.2332]], "relaxed_in": "r²SCAN+rVV10", "starting_structure": "a measured one from the Crystallography Open Database"}, "ground_state": {"method": "r²SCAN+rVV10", "program": "our DFT code", "energy_above_hull_meV_per_atom": 220, "magnetic_order": "none"}, "notes_on_the_results": {"notes": ["The remaining notes are on the crystal's structure and ground state.", "In our tests on crystals of molecules, so narrow a gap in r²SCAN+rVV10 was typically 25 to 40% narrower than HSE06's, which may itself be too narrow."]}, "run_times": {"this_property": ["Our DFT code, r²SCAN+rVV10 single point with Bader charges (44 atoms, 72 k-points): 23 s on 16 vCPUs (AMD EPYC)."]}}